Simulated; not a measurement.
{"formula": "Ni(NO3)3", "space_group": "Ima2", "property": "vacancy", "of": {"defect": "O vacancy", "charge": 0}, "method": {"name": "r²SCAN+U (U = 2.4 eV on Ni) supercell, relaxed in a fixed cell", "program": "dft"}, "notes": ["An element's sites are numbered in the order in which the structure lists them.", "The remaining notes are on the crystal's structure and ground state.", "r²SCAN+U can choose the wrong magnetic order, or give one to a crystal that really has none."], "caution": "The crystal's structure or ground state is in some doubt; see the notes after the results.", "values": {"formation_energy_with_its_atom_put_in_its_element_eV": null, "element_as": null, "change_of_net_moment_muB": null}, "structure": {"cell": {"a": 11.747, "b": 8.186, "c": 8.562}, "sites": [["Ni", "4a", 0, 0, 0], ["N", "4b", 0.25, 0.0018, 0.0025], ["N", "8c", 0.0023, 0.7234, 0.2304], ["O", "4b", 0.25, 0.6445, 0.5151], ["O", "8c", 0.0449, 0.6445, 0.6807], ["O", "8c", 0.0471, 0.6792, 0.3593], ["O", "8c", 0.0711, 0.1472, 0.6645], ["O", "8c", 0.1598, 0.0878, 0.9957]], "relaxed_in": "r²SCAN+U (U = 2.4 eV on Ni)", "starting_structure": "a calculated one from the Alexandria database"}, "ground_state": {"method": "r²SCAN+U", "program": "dft", "energy_above_hull_meV_per_atom": 51, "magnetic_order": "ferromagnetic"}, "notes_on_the_results": {"notes": ["Its energy isn't settled. Of the 68 atoms over 5.0 Å away, it moves 2 by more than the 0.5 Å that is allowed. The largest such move is O's 1.33 Å, so the supercell may be too small for it, or the crystal unstable. In a supercell of 104 atoms that repeats every 11.8 Å, the calculation gave 0.01 eV for the vacancy on O2, against O₂'s fitted energy. Relaxed again without the vacancy, the supercell stays 0.07 eV above the undistorted crystal, so the vacancy is set against the undistorted one, with only 0.05 eV taken off for that. The cell's net moment changed by +2.00 μB. A lone vacancy's energy in this crystal may be very different, so nothing here counts as a value. A learned potential (PET-OMat) gave DFT its first guess.", "The remaining notes are on the crystal's structure and ground state.", "The crystal's relaxation began in space group Cc with 26 atoms in the primitive cell, and ended within 0.03 Å of the higher symmetry of space group Ima2.", "The crystal comes out as a metal with its U, which suits insulators: a U favours moments, and an order of charges or orbitals that would open a gap can be missed."]}, "run_times": {"this_property": ["The learned potential PET-OMat, relaxations of a supercell with a vacancy (103 atoms, 9 defect positions): 8.6 min on 16 vCPUs (Intel Xeon).", "r²SCAN+U relaxation in a fixed cell, 20 runs (12 k-points, spin-polarised): from 56 min (103 atoms, 14 steps) to 4.3 h (103 atoms, 26 steps) on 16 vCPUs, summing to 51 h.", "r²SCAN+U single point, 11 runs (spin-polarised): from 38 s (26 atoms, 48 k-points) to 16 min (103 atoms, 12 k-points) on 16 vCPUs, summing to 2.0 h.", "r²SCAN+U single point, 4 runs (96 k-points, spin-polarised): from 43 min to 1.8 h (both of those: 103 atoms) on 32 vCPUs, summing to 5.4 h.", "Together these used 1022 vCPU-hours.", "Its runs, timed or not, include those on the perfect crystal, but not any shared ones behind its element's energy."]}}